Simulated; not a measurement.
{"formula": "Rb3Sm2TmTe6", "space_group": "C2/m", "property": "refractive index and optical absorption", "method": {"name": "r²SCAN+rVV10 by independent particles, moved to HSE06's gap, without excitons, local fields, phonons or spin–orbit coupling", "program": "our DFT code", "known_error": "We have no test with 4f electrons held in the core, and in our tests on 54 other crystals with direct gaps over 1.2 eV, it missed the refractive index measured below the gap by 3% on average."}, "notes": ["If p, d or f levels of Te form a band edge, spin–orbit coupling mixes them, which can brighten a weak or forbidden transition, though not one that parity forbids. The 4f electrons of Sm and Tm are held in the core, so every transition from or to them is missing, and the real crystal can absorb light below these onsets.", "Spin–orbit coupling, which is left out, may lower the onsets.", "The onsets share the error of HSE06's gap. In our tests on six semiconductors with 4f electrons in the core, HSE06's gap was narrower than the measured one, mostly an edge of absorption, by 0.35 eV on average and by up to 0.6.", "Coordinates of k are in the reciprocal axes of the conventional cell.", "The remaining notes are on the crystal's structure and ground state.", "Sm and Tm are calculated as trivalent, with their 4f electrons held in the core, so those moments and levels are left out. Their PAW files are pslibrary's, regenerated with an added f projector that was set by agreement with VASP.", "Sm's empty 4f level may really lie below the conduction band, and narrow the gap. Tm's empty 4f level may really lie below the conduction band, and narrow the gap.", "The ground state leaves out spin–orbit coupling, which may narrow its gap.", "The gap in r²SCAN+rVV10 is typically 20 to 30% too narrow, by our tests."], "structure": {"cell": {"a": 7.818, "b": 13.542, "c": 8.831, "beta": 107.17}, "sites": [["Rb", "2a", 0, 0, 0], ["Rb", "4g", 0, 0.3307, 0], ["Sm", "4h", 0, 0.1663, 0.5], ["Tm", "2d", 0, 0.5, 0.5], ["Te", "4i", 0.2425, 0, 0.7041], ["Te", "8j", 0.2304, 0.3371, 0.7029]], "relaxed_in": "r²SCAN+rVV10", "starting_structure": "a calculated one from the Alexandria database"}, "values": {"refractive_index_at_long_wavelengths": 2.48, "electronic_permittivity": 6.13, "refractive_index_at_589_nm": 2.78, "refractive_index_at_589_nm_by_polarisation": {"perpendicular to the ab plane": 2.58, "along b": 2.87, "along a": 2.87}, "birefringence_at_long_wavelengths": 0.161, "birefringence_at_589_nm": 0.294, "abbe_number": null, "onset_of_direct_absorption_at_1_per_μm_eV": 2.8, "onset_above_band_gap_eV": 0.88, "onset_of_direct_absorption_at_10_per_μm_eV": 2.89, "direct_absorption_at_589_nm_per_μm": 0, "efficiency_of_an_ideal_solar_cell_0.5_μm_thick_by_direct_absorption_percent": 4.7}, "ground_state": {"method": "r²SCAN+rVV10", "program": "our DFT code", "energy_above_hull_meV_per_atom": 1, "magnetic_order_without_4f_moments": "none"}, "notes_on_the_results": {"notes": ["Every transition is moved up by 0.41 eV, which makes the least direct gap 2.55 eV, as in HSE06. The band gap in HSE06 is 1.92 eV, and without phonons nothing is absorbed between the two.", "The transition across r²SCAN+rVV10's least direct gap, at a point near k = (0, 0.89, 0), is forbidden or nearly so: its Kane energy 2|p|²/m is under 0.01 eV. The first transition at that point whose mean Kane energy is 1 eV or more lies 0.36 eV higher.", "The polarisations' onsets lie close together: their spread, from where one reaches 1 per μm to where all do, is 0.05 eV.", "Up to 10 eV, the mean ε₂, smoothed by 0.1 eV, has peaks of 11 at 3.2 eV and 8.8 at 5.3 eV.", "The mean index rises by 0.3836 from 656 to 486 nm, for an Abbe number of 4.6, which doesn't count, since the crystal absorbs at or near those wavelengths.", "Sunlight (AM1.5G) offers 16.4 mA/cm² above the band gap of 1.92 eV, of which a film 500 nm thick on a mirror, with no reflection at its front, absorbs 3.2 by direct transitions. With only the radiative loss of a perfect absorber with that gap, a film's efficiency would be 4.7%. With so indirect a gap a real film also absorbs with a phonon's help, as silicon does, and could be far more efficient."]}, "run_times": {"this_property": ["Our DFT code, HSE06 single point with band energies (12 atoms, 3×3×3 k-mesh, bands at 9 k-points): 10 min on 16 vCPUs (Intel Xeon).", "Our DFT code, r²SCAN+rVV10 single point with independent-particle optics (12 atoms, 36 k-points, 169 bands, k·p interpolation between the k-points): 2.9 min on 4 vCPUs (Intel Xeon).", "Our DFT code, r²SCAN+rVV10 single point with independent-particle optics (12 atoms, 36 k-points, 1 k-point for the optics, 41 empty bands): 61 s on 4 vCPUs (Intel Xeon).", "Together these used 3.0 vCPU-hours."]}}